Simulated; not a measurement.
{"formula": "Sr3CaO4", "space_group": "Cmmm", "property": "point defect", "of": {"defect": "F on O's site", "site": ["O", "4i", 0, 0.2551, 0]}, "method": {"name": "r²SCAN supercell at one k-point, searched from several starting structures in PBEsol, corrected for its size, and set against HSE06's band edges", "program": "VASP 6.6.1, with our DFT code for the band edges and the permittivity, and pydefect 0.10.1 for the correction"}, "notes": ["Charges from +1 to −1 were calculated, in a supercell of 48 atoms whose images lie 9.5 Å apart. There, at one mean-value k-point, away from Γ, VASP relaxed eleven defect structures with PBEsol, and then, with r²SCAN, the best at each charge that the defect held. A relaxation stops, often at its first step in the second functional, once it is predicted to gain under 4 meV more in the first or 8 meV in the second, and that gain is counted. One that runs out of steps may have up to 50 meV left. The size correction (after Kumagai and Oba) uses a static permittivity of 17.9 to 18.6 by axis. Of two sites it is on the one that is lowest at a charge of +1, by 0.05 eV in PBEsol. Its other charges were started only there, and on another site its levels may differ.", "The remaining notes are on the crystal's structure and ground state.", "The gap in r²SCAN is typically 20 to 30% too narrow, by our tests."], "caution": "Some of these results are doubtful; see the notes after them.", "values": {"host_band_gap_eV": 4.81, "stable_charges": [1, 0], "transition_levels": [{"charges": "+1/0", "above_valence_band_eV": 4.79, "below_conduction_band_eV": 0.02, "kind": "shallow donor"}], "formation_energy_with_fermi_level_at_valence_band_top_eV": {"+1": -3.56, "0": 1.23}, "formation_energy_with_fermi_level_in_mid_gap_eV": -1.15, "growth_for_these_energies": {"favours_the_defect": "most", "chemical_potentials_from_elements_at_0_K_eV": {"F": -6.36, "O": -5.95}, "in_equilibrium_with": ["the phases into which the crystal would decompose, in its place", "elemental Sr", "solid SrO from the Materials Project", "solid SrF₂ from the Materials Project"]}}, "structure": {"cell": {"a": 7.181, "b": 10.146, "c": 3.587}, "sites": [["Sr", "2a", 0, 0, 0], ["Sr", "4f", 0.25, 0.25, 0.5], ["Ca", "2b", 0.5, 0, 0], ["O", "4h", 0.2589, 0, 0.5], ["O", "4i", 0, 0.2551, 0]], "relaxed_in": "r²SCAN", "starting_structure": "a calculated one from the Alexandria database"}, "ground_state": {"method": "r²SCAN", "program": "our DFT code", "energy_above_hull_meV_per_atom": 27, "magnetic_order": "none"}, "notes_on_the_results": {"notes": ["Aligned by the mean electrostatic potential, HSE06's valence-band top lies 0.75 eV below r²SCAN's, and its conduction-band bottom 0.32 eV above r²SCAN's, whose gap is 3.74 eV with the supercell's settings. Unless it is said below, a deep level stays put while those edges move, so its depth changes by that edge's shift.", "The level (+1/0) is shallow: no deeper state of its electron was found by a search that began in PBEsol, and a hydrogen-like model with a calculated band mass of 0.54 free-electron masses binds it by roughly 0.022 eV.", "At a charge of +1, it has 5 Sr at 2.60 to 2.66 Å and 1 Ca at 2.63 Å, where O had 1 Ca at 2.48 Å and 5 Sr at 2.54 to 2.59 Å.", "These energies put the crystal 27 meV per atom above its competing phases of other formulas, which is within the functional's error, so it is taken as level with them, which narrows the chemical potentials' range or fixes them.", "At a charge of −1 the extra electrons spread widely from each of the search's usual starting structures that settled in PBEsol, whose conduction band lies too low. So four distorted starting structures were relaxed again at a k-point where that band lies 0.64 eV higher. None gave a settled structure with those electrons localised in the gap. A DX centre isn't ruled out.", "F₂ and O₂ are taken as no richer than at 1000 K and 1 bar, and all else is at 0 K. With the Fermi level less than 3.56 eV above the valence-band top its energy is below zero, so it would form until it had pushed the Fermi level back.", "Only the nearest neighbours are listed, so longer bonds may be left out. HSE06 often makes so wide a gap too narrow, by a few tenths of an eV or, in the widest, by over 2 eV, so levels may lie further from one edge or both than is given, and one just inside the true gap may be missed. The edges' error also passes into the formation energies of charged states, and of those with a shallow or localised carrier."], "on_the_method": {"known_error": "Twenty donors' levels were 0.15 eV from measured ones on average, but the seven deeper than 0.1 eV were 0.4 off and the worst 1.4; formation energies were 0.5 eV off for Schottky and Frenkel pairs, nearly all in halides, and a like calculation of neutral oxygen vacancies was 0.8 eV off."}}, "run_times": {"this_property": ["Our DFT code, r²SCAN single point (8 atoms, 80 k-points): 5 s on 4 vCPUs (AMD EPYC).", "Our DFT code, HSE06 single point with band energies, 2 runs (8 atoms, 54 k-points, bands at 1 k-point): 17 to 18 s each on 16 vCPUs (AMD EPYC).", "Our DFT code, r²SCAN single point with band energies (8 atoms, 128 k-points, bands at 4 k-points): 6 s on 4 vCPUs (AMD EPYC).", "Our DFT code, r²SCAN DFPT Γ-point phonons, permittivity and Born charges with their ground state (8 atoms, 80 k-points, further k-points of its own for the field's response): 9 s on 16 vCPUs (AMD EPYC).", "pydefect, finite-size charge corrections, 10 runs: 2 s each on 4 vCPUs, summing to 20 s.", "Its runs, timed or not, include those on the perfect crystal, and any on an element, but not those behind its hull of competing phases."]}}